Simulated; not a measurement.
{"formula": "Bi2Te2O7", "space_group": "C2/m", "property": "surface energy and band edges", "of": {"face": "(0 0 1)", "termination": "half a plane of O, with Te at 0.44 Å beneath it as cut"}, "method": {"name": "r²SCAN on a slab, with HSE06 for the band edges that are marked so", "program": "dft", "known_error": "In our tests on ten faces, ionisation energies were on average 0.4 eV off in HSE06 and 0.8 in r²SCAN, and up to 1.1 and 1.7 too low (MgO), and seven faces' affinities 0.3 and 0.4 eV off on average, and up to 0.9 and 1.2; the surface energy is untested."}, "notes": ["The cut leaves half of one plane on each side, and a face that ends in a whole plane can have very different values.", "The cut breaks 3.1 Te–O (1.99 Å) bonds per nm², for the two new faces together.", "The slab is bare and stoichiometric. A learned potential (PET-OMat) chose its cut and starting positions, from which r²SCAN relaxed it, with its middle held. A reconstruction may have been missed.", "The remaining notes are on the crystal's structure and ground state.", "With spin–orbit coupling a gap in r²SCAN is usually too narrow, so it needn't be nearer the real one than the gap without."], "structure": {"cell": {"a": 8.161, "b": 7.837, "c": 5.853, "beta": 98.38}, "sites": [["Bi", "4g", 0, 0.277, 0], ["Te", "4i", 0.2463, 0, 0.5756], ["O", "2c", 0, 0, 0.5], ["O", "4i", 0.4999, 0, 0.2273], ["O", "8j", 0.2331, 0.1877, 0.7768]], "relaxed_in": "r²SCAN", "starting_structure": "a calculated one from the Alexandria database", "slab": {"atoms": 66, "thickness_A": 17.4, "surface_cell": {"a": 5.66, "b": 11.31, "gamma": 92.3}}}, "values": {"surface_energy_J_per_m2": 0.37, "ionisation_energy_eV": 5.32, "electron_affinity_eV": 2.37, "ionisation_energy_hse06_eV": 5.77, "electron_affinity_hse06_eV": 2.12, "gap_at_face_eV": 2.95, "tensile_surface_stress_averaged_over_directions_N_per_m": -0.4, "outer_atoms_move_out_from_slab_middle_A": {"O": -0.75}}, "ground_state": {"method": "r²SCAN", "program": "dft", "energy_above_hull_meV_per_atom": 52, "magnetic_order": "none"}, "notes_on_the_results": {"notes": ["The values leave out spin–orbit coupling, which takes the crystal's gap from 2.95 to 2.72 eV, and can move both band edges.", "The remaining notes are on the crystal's structure and ground state.", "The crystal lies 52 meV per atom above another structure of this formula, one from the Materials Project in space group Pbcn.", "Without spin–orbit coupling, a wide gap in r²SCAN of an oxide of Bi is typically within about 10% of the measured edge of absorption."]}, "run_times": {"this_property": ["The learned potential PET-OMat, first guess at the structure, which DFT may not use (11 atoms): 11 s on 4 vCPUs (Intel Xeon).", "The learned potential PET-OMat, screening and relaxations of candidate slabs, 3 runs (at most 128 atoms): from 83 s (1 face) to 6.6 min (13 faces) on 16 vCPUs (Intel Xeon), summing to 9.6 min.", "r²SCAN relaxation in a fixed cell, 2 runs (cell with vacuum, 10 steps): 76 s (33 atoms, 9 k-points) and 89 s (44 atoms, 6 k-points) on 4 vCPUs (Intel Xeon 6975P-C).", "r²SCAN relaxation in a fixed cell (55 atoms, 9 k-points, cell with vacuum, 8 steps): 27 s on 16 vCPUs (AMD EPYC).", "r²SCAN single point, 5 runs: from 8 s (11 atoms, 72 k-points) to 60 s (55 atoms, 12 k-points, cell with vacuum) on 4 vCPUs, summing to 2.5 min.", "r²SCAN single point with band energies (55 atoms, 12 k-points, bands at 29 k-points, cell with vacuum): 76 s on 16 vCPUs (Intel Xeon).", "r²SCAN single point with band energies (11 atoms, 45 k-points, bands at 1 k-point): 7 s on 4 vCPUs (Intel Xeon 6975P-C).", "HSE06 single point with band energies (11 atoms, 45 k-points, bands at 3 k-points): 20 s on 16 vCPUs (Intel Xeon).", "r²SCAN single point with band energies (11 atoms, 45 k-points, bands at 1 k-point): 8 s on 4 vCPUs (Intel Xeon).", "r²SCAN single point with band energies, 2 runs (cell with vacuum): 43 s (55 atoms, 12 k-points, bands at 29 k-points) and 2.2 min (66 atoms, 8 k-points, bands at 22 k-points) on 16 vCPUs (Intel Xeon).", "r²SCAN single point, 3 runs: from 11 s (11 atoms, 84 k-points) to 31 s (33 atoms, 6 k-points, cell with vacuum) on 4 vCPUs (Intel Xeon), summing to 66 s.", "r²SCAN single point, 4 runs (cell with vacuum): from 16 s (33 atoms, 12 k-points) to 46 s (66 atoms, 8 k-points) on 16 vCPUs (Intel Xeon), summing to 1.7 min.", "HSE06 single point, 3 runs (6 k-points, cell with vacuum): from 67 s (33 atoms) to 2.5 min (44 atoms) on 16 vCPUs (Intel Xeon), summing to 5.0 min.", "r²SCAN relaxation in a fixed cell, 3 runs (6 k-points, cell with vacuum): from 12 s (33 atoms, 7 steps) to 89 s (66 atoms, 16 steps) on 16 vCPUs (Intel Xeon), summing to 2.0 min.", "Together these used 6.7 vCPU-hours.", "These runs were for 3 cuts of its faces together."]}}